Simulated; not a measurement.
{"formula": "PbMnH2Cl8", "space_group": "C2/m", "property": "Bader charges", "method": {"name": "r²SCAN+U+rVV10 (U = 1.7 eV on Mn), with Bader's analysis of the density", "program": "our DFT code", "known_error": "In our tests on over 100 crystals, our DFT code's and VASP's mean charges of an element differed by 0.01 e in the median, and by about 0.3 e at most, in perchlorates, where our DFT code's match a calculation with all the electrons."}, "notes": ["Sites are numbered by element in the order of the structure's list, and are given only where an element's atoms differ by 0.05 e or more.", "A Bader charge is not an oxidation state: in a salt it's usually smaller, and in an alloy it also counts how the atoms share the space.", "Our own script averages the atoms' charges, and gives any maximum of the density on a bond between two like atoms of a non-metal or metalloid to those atoms.", "The values leave out spin–orbit coupling.", "The remaining notes are on the crystal's structure and ground state.", "In our tests on five chlorides and bromides, the gap in r²SCAN with a U was up to 1.5 eV too narrow.", "r²SCAN+U+rVV10 can choose the wrong magnetic order, or give one to a crystal that really has none."], "structure": {"cell": {"a": 10.005, "b": 7.105, "c": 7.83, "beta": 96.49}, "sites": [["Pb", "2a", 0, 0, 0], ["Mn", "2c", 0, 0, 0.5], ["H", "4i", 0.2679, 0, 0.7784], ["Cl", "4i", 0.2284, 0, 0.5311], ["Cl", "4i", 0.2961, 0, 0.9529], ["Cl", "8j", 0.0025, 0.2336, 0.7035]], "relaxed_in": "r²SCAN+U+rVV10 (U = 1.7 eV on Mn)", "starting_structure": "a calculated one from the Alexandria database"}, "values": {"mean_charges_e": {"Pb": 1.36, "Mn": 1.66, "H": 0.41, "Cl": -0.48}, "charges_of_unlike_sites_e": {"Cl1": -0.47, "Cl2": -0.44, "Cl3": -0.51}, "mean_basin_volumes_Å3": {"Pb": 25.1, "Mn": 8.3, "H": 2.9, "Cl": 29.3}}, "ground_state": {"method": "r²SCAN+U+rVV10", "program": "our DFT code", "energy_above_hull_meV_per_atom": 54, "magnetic_order": "antiferromagnetic"}, "notes_on_the_results": {"notes": ["The remaining notes are on the crystal's structure and ground state.", "The crystal's relaxation began in space group P-1 with 12 atoms in the primitive cell, and ended within 0.03 Å of the higher symmetry of space group C2/m."]}, "run_times": {"this_property": ["Our DFT code, r²SCAN+U+rVV10 single point with Bader charges (24 atoms, 72 k-points, spin-polarised): 45 s on 16 vCPUs (Intel Xeon)."]}}